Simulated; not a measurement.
{"material": "amorphous B₄₃H₂₄N₂₂C₁₁ at 2.698 g/cm³", "family": "covalent amorphous films", "design": {"base": "B", "second": "H", "second_percent": 24, "third": "C", "third_percent": 11, "fourth": "N", "fourth_percent": 22, "packing": 98}, "nominal_atomic_percent": {"B": 43.0, "C": 11.0, "H": 24.0, "N": 22.0}, "method": "One cell of this glass, which learned potentials quenched from the melt and DFT then relaxed. One cell's values scatter about the glass's. Springs hindered gas molecules from forming while it was hot, and where there is Si they also hinder any O from bonding to C or H. The density is an input. So fast a quench leaves far more dangling bonds than a real film has, and the composition may really crystallise or unmix. VASP then calculated the cells in r²SCAN+rVV10 at one k-point, without spin. A cell counts as relaxed if no force is over 0.15 eV/Å. A learned potential proposes how the ions follow a strain or a field, and directions in which it slides are pinned. That can leave one cell's modulus a fifth too high. The moduli are Voigt's averages, an upper bound. Neighbours are counted within 0.4 Å of the sum of their covalent radii but not across four-membered rings, and their means are over the atoms other than hydrogen. The mean bond length averages each kind of bond's median, and leaves out bonds to hydrogen. The formation energy is from the elements' crystals and molecules, whose runs had their own cutoff and k-meshes, with no correction. The electrons' responses are plain r²SCAN's. The spectrum is of independent electrons on a finer mesh, with the empty bands raised by HSE06's shift. The index is at 633 nm, from ε∞ in a finite field, with that spectrum's dispersion. A defect's absorption can pull a cell's index below √ε∞.", "check_against_measurements": {"summary": "Against measurements on deposited films, at their measured densities, this method's mean error, and its root-mean-square error in a change, were: Young's modulus 15% high and 31% (9 cases, and 4 with no value); index 31% high and 76% (10 cases, and 7 with no value); dielectric constant κ 4% low and 23% (13 cases, and 1 with no value). Over amorphous materials of all sorts, they were 1% high and 2% for 50 bond lengths, and 1% high and 13% for 53 coordination numbers. The index did no better than predicting no change. No formation energy or thermal conductivity was compared.", "properties": {"Young's modulus": {"bar": "missed, with an error in a change of 31%, against a bar of 22% and 143% for predicting no change", "least_change_taken_as_resolved": "37%"}, "dielectric constant κ": {"bar": "missed, with an error in a change of 23%, against a bar of 15% and 40% for predicting no change", "least_change_taken_as_resolved": "27%"}, "mean bond length": {"bar": "missed, with an error in a change of 2.7% among films, against a bar of 2% and 22% for predicting no change", "least_change_taken_as_resolved": "4%"}, "mean coordination number": {"bar": "missed, with an error in a change of 13% (15% among films), against a bar of 10% and 69% for predicting no change", "least_change_taken_as_resolved": "17%"}}, "failed": {"refractive index": "an error in a change of 76%, against a bar of 3.5% and 18% for predicting no change"}}, "atoms_in_the_cell": {"B": 52, "C": 13, "H": 29, "N": 27}, "density_g_per_cm3": 2.698, "youngs_modulus_gpa": 420.372, "mean_coordination": 4.163, "mean_bond_length_angstrom": 1.598, "formation_energy_ev_per_atom": -0.246, "pressure_gpa": 19.789, "bulk_modulus_gpa": 261.62, "shear_modulus_gpa": 170.578, "failures": [], "structure_from_the_learned_potential": {"cubic_cell_side_angstrom": 8.849, "positions_angstrom": {"B": [[7.438, 7.2, 0.102], [6.59, 1.898, 6.133], [5.111, 3.111, 4.163], [3.807, 4.904, 1.934], [3.384, 0.973, 7.612], [5.721, 5.51, 3.813], [0.871, 6.021, 7.771], [8.456, 1.554, 1.988], [5.71, 7.363, 5.074], [1.936, 4.963, 4.571], [2.888, 8.269, 4.339], [6.025, 2.05, 1.983], [1.055, 6.014, 5.366], [5.18, 0.372, 4.856], [8.375, 4.034, 6.397], [3.303, 6.715, 6.995], [0.858, 0.458, 0.404], [4.78, 2.928, 8.339], [1.102, 8.419, 6.65], [8.764, 1.685, 6.159], [8.179, 6.401, 5.482], [2.775, 8.227, 1.847], [8.369, 5.032, 0.991], [0.121, 3.469, 4.802], [4.653, 5.627, 6.367], [7.622, 2.287, 8.355], [0.895, 6.804, 1.34], [3.964, 1.168, 2.927], [0.128, 5.701, 3.911], [5.636, 1.532, 8.004], [5.8, 4.756, 1.417], [4.954, 3.269, 1.341], [3.368, 3.365, 0.425], [6.921, 8.573, 2.0], [7.84, 8.079, 6.613], [3.44, 3.245, 2.198], [2.237, 1.86, 1.571], [1.265, 1.556, 3.924], [2.703, 6.251, 0.613], [6.962, 0.686, 8.807], [2.471, 4.493, 3.016], [4.06, 3.292, 6.635], [4.742, 5.334, 8.446], [5.039, 7.079, 1.812], [5.299, 8.043, 7.425], [1.893, 3.201, 7.136], [0.955, 3.652, 2.588], [1.201, 4.22, 5.865], [7.571, 1.405, 3.884], [0.534, 8.214, 2.923], [7.371, 3.846, 2.931], [2.034, 6.159, 2.617]], "C": [[3.361, 7.923, 5.923], [2.566, 0.191, 6.55], [4.707, 2.477, 2.81], [7.516, 5.294, 6.324], [3.181, 2.55, 7.795], [8.007, 0.148, 2.931], [3.468, 4.95, 0.423], [0.534, 6.929, 6.535], [5.072, 4.248, 7.32], [0.691, 4.103, 1.124], [0.934, 4.428, 7.418], [7.749, 2.607, 6.81], [8.38, 1.242, 0.418]], "H": [[2.272, 6.221, 4.966], [7.553, 8.173, 4.56], [5.554, 1.653, 6.732], [3.293, 5.565, 6.408], [3.95, 7.963, 0.192], [6.758, 6.13, 3.628], [0.834, 8.669, 4.849], [5.694, 7.965, 4.015], [7.154, 3.172, 0.126], [1.209, 0.038, 8.209], [3.426, 2.397, 4.949], [7.281, 5.655, 7.319], [1.161, 2.178, 6.813], [3.086, 4.509, 4.206], [7.055, 6.534, 1.983], [1.979, 7.673, 8.184], [3.839, 6.904, 3.213], [6.102, 4.087, 7.07], [5.126, 0.434, 1.04], [6.729, 4.117, 4.9], [1.702, 1.524, 0.435], [2.188, 2.12, 4.405], [2.447, 0.997, 5.827], [5.09, 7.894, 2.662], [6.563, 5.151, 5.899], [0.117, 3.875, 7.901], [5.839, 5.369, 0.259], [0.422, 3.18, 0.618], [1.574, 4.441, 0.627]], "N": [[6.924, 8.065, 7.875], [4.625, 0.416, 8.054], [7.226, 7.584, 5.337], [8.844, 2.001, 4.683], [6.072, 0.703, 1.314], [6.226, 4.063, 4.015], [7.31, 2.378, 2.633], [5.059, 6.032, 5.031], [6.646, 7.245, 1.358], [8.669, 6.34, 0.21], [0.537, 6.64, 2.831], [3.737, 7.382, 0.992], [5.008, 5.66, 2.402], [1.019, 2.093, 2.514], [4.732, 6.619, 7.562], [7.217, 4.728, 1.722], [1.245, 8.275, 1.474], [3.159, 0.77, 1.88], [4.904, 8.282, 5.97], [8.792, 0.306, 6.451], [2.219, 6.684, 8.104], [3.975, 0.465, 4.109], [8.677, 4.236, 3.591], [2.91, 7.288, 3.153], [6.367, 1.319, 4.861], [4.173, 3.016, 5.258], [1.43, 0.0, 4.045]]}}, "structure_relaxed_by_dft": {"cubic_cell_side_angstrom": 8.849, "positions_angstrom": {"B": [[7.412, 7.192, 0.101], [6.581, 1.928, 6.093], [5.115, 3.126, 4.137], [3.868, 4.855, 1.916], [3.376, 0.981, 7.586], [5.722, 5.529, 3.801], [0.844, 6.054, 7.777], [8.437, 1.533, 1.99], [5.714, 7.377, 5.101], [1.969, 5.07, 4.576], [2.884, 8.264, 4.33], [6.028, 2.008, 2.036], [1.024, 6.003, 5.403], [5.199, 0.339, 4.819], [8.378, 4.063, 6.54], [3.296, 6.723, 7.006], [0.844, 0.456, 0.403], [4.797, 2.963, 8.356], [1.099, 8.438, 6.619], [8.653, 1.657, 6.118], [8.147, 6.384, 5.481], [2.774, 8.228, 1.845], [8.357, 5.042, 0.989], [0.146, 3.434, 4.784], [4.66, 5.64, 6.373], [7.563, 2.28, 8.355], [0.867, 6.807, 1.339], [3.941, 1.165, 2.911], [0.196, 5.675, 3.95], [5.619, 1.547, 8.042], [5.799, 4.79, 1.419], [4.882, 3.327, 1.332], [3.317, 3.368, 0.377], [6.899, 8.564, 2.027], [7.864, 8.052, 6.619], [3.399, 3.222, 2.188], [2.193, 1.829, 1.542], [1.252, 1.538, 3.905], [2.72, 6.266, 0.579], [6.973, 0.657, 8.807], [2.46, 4.492, 2.975], [4.115, 3.285, 6.616], [4.75, 5.341, 8.431], [5.045, 7.098, 1.819], [5.29, 8.062, 7.431], [1.859, 3.155, 7.068], [0.971, 3.646, 2.571], [1.21, 4.196, 5.851], [7.564, 1.386, 3.866], [0.524, 8.205, 2.923], [7.382, 3.857, 2.934], [2.019, 6.157, 2.624]], "C": [[3.363, 7.926, 5.913], [2.557, 0.202, 6.532], [4.707, 2.482, 2.784], [7.486, 5.306, 6.35], [3.2, 2.568, 7.744], [8.003, 0.137, 2.929], [3.458, 4.955, 0.416], [0.523, 6.958, 6.537], [5.095, 4.25, 7.306], [0.655, 4.096, 1.108], [0.841, 4.482, 7.344], [7.72, 2.625, 6.819], [8.357, 1.217, 0.423]], "H": [[2.425, 6.114, 5.076], [7.55, 8.161, 4.564], [5.595, 1.588, 6.731], [3.274, 5.543, 6.451], [3.964, 7.981, 0.193], [6.748, 6.149, 3.624], [0.812, 8.677, 4.845], [5.698, 8.044, 4.026], [7.13, 3.159, 0.168], [1.282, 0.092, 8.228], [3.474, 2.329, 4.956], [7.181, 5.707, 7.326], [1.148, 2.163, 6.909], [3.047, 4.461, 4.174], [7.047, 6.516, 1.973], [1.966, 7.698, 8.208], [3.823, 6.896, 3.226], [6.123, 4.103, 7.046], [5.098, 0.434, 1.078], [6.708, 4.148, 4.903], [1.69, 1.569, 0.399], [2.178, 2.117, 4.373], [2.432, 1.018, 5.806], [5.061, 7.931, 2.651], [6.552, 5.145, 5.881], [0.988, 3.639, 8.105], [5.866, 5.397, 0.236], [0.28, 3.198, 0.613], [1.554, 4.43, 0.637]], "N": [[6.902, 8.08, 7.885], [4.604, 0.431, 8.071], [7.218, 7.571, 5.341], [8.818, 1.985, 4.673], [6.056, 0.704, 1.317], [6.226, 4.076, 4.009], [7.304, 2.383, 2.619], [5.055, 6.051, 5.026], [6.639, 7.251, 1.366], [8.662, 6.354, 0.212], [0.533, 6.626, 2.83], [3.746, 7.386, 0.984], [5.007, 5.688, 2.403], [0.999, 2.074, 2.5], [4.721, 6.632, 7.57], [7.214, 4.748, 1.732], [1.235, 8.278, 1.472], [3.151, 0.776, 1.848], [4.903, 8.294, 5.98], [8.778, 0.318, 6.469], [2.204, 6.709, 8.105], [3.974, 0.466, 4.089], [8.709, 4.208, 3.591], [2.9, 7.286, 3.138], [6.371, 1.308, 4.837], [4.191, 2.997, 5.241], [1.414, 8.846, 4.04]]}}, "run_times": ["melt and quenches on learned NEPs in LAMMPS, and an anneal on PET-MAD-S 1.6, 6 runs (119 to 122 atoms): 7,815 to 8,242 s each on 4 vCPUs (AMD EPYC).", "r²SCAN+rVV10 relaxation in VASP, 6 runs (119 to 122 atoms): 358 to 730 s each on 16 vCPUs (AMD EPYC, Intel Xeon).", "r²SCAN response to a field in VASP, 4 runs (119 to 122 atoms): 310 to 690 s each on 16 vCPUs (AMD EPYC, Intel Xeon).", "r²SCAN+rVV10 force constants in VASP, 4 runs (119 to 122 atoms): 555 to 784 s each on 16 vCPUs (AMD EPYC).", "r²SCAN+rVV10 elastic constants in VASP, 6 runs (119 to 122 atoms): 847 to 1,227 s each on 16 vCPUs (AMD EPYC, Intel Xeon).", "HSE06 levels in VASP, 4 runs (119 to 122 atoms): 58 to 118 s each on 16 vCPUs (AMD EPYC, Intel Xeon).", "r²SCAN optical spectrum in VASP, 4 runs (119 to 122 atoms): 278 to 333 s each on 16 vCPUs (AMD EPYC, Intel Xeon)."]}